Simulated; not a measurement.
{"formula": "Bi2MgO5", "space_group": "P2_1/c", "property": "orbital make-up of the electronic states", "method": {"name": "r²SCAN, with Löwdin's projections of the states", "program": "our DFT code", "known_error": "In our tests on 61 crystals, our DFT code and VASP agreed within 0.05 eV on a centre and 1 point on a share nine times in ten, but another choice of orbitals often changes a share by 10 to 60% of itself, and typically moves a centre by 0.1 eV, or by 0.3 for an early metal's d and 0.7 for a metal's p."}, "notes": ["Our DFT code projects the states on free atoms' orbitals, made orthogonal by Löwdin's method, and our own script averages over energy, so counts and shares are approximate.", "A shell's centre is the mean energy of the middle 80% of its filled states, over all its element's atoms, and its marks are the means around their 10% and 90% points. Its count includes its share of the bonds, so a formally empty shell has one too.", "What a shell has below the lowest energy that is counted, as in the 2s bands of N, O and F, is left out, so its count can be short.", "Energies are from the valence-band top, and states are counted down to −12 eV, or −17 for Bi 6s. A shell may have gaps between its marks, so its centre is a mean and needn't be a level. Weight in a distant band can pull a mark far out, and the centre too.", "The shares of the highest filled and the lowest empty state are means over any states that are degenerate with them. Those within 0.3 eV can differ, since a flatter band nearby can outweigh that state.", "The rest of the states lies in shells that aren't named, such as most elements' outer s, or in no orbital, as between the atoms. Most metals' empty p shells aren't projected on, so their neighbours' counts and shares take in part of that weight.", "These states are calculated without spin–orbit coupling, which would split Bi 6p.", "The remaining notes are on the crystal's structure and ground state.", "The gap in r²SCAN is typically 20 to 30% too narrow, by our tests."], "caution": "The crystal's structure or ground state is in some doubt; see the notes after the results.", "values": {"filled_shells": {"Bi 6s": {"electrons_per_atom": 1.4, "centre_eV": -8.73, "lower_mark_eV": -10.0, "upper_mark_eV": -2.8}, "Bi 6p": {"electrons_per_atom": 1.2, "centre_eV": -3.82, "lower_mark_eV": -5.2, "upper_mark_eV": -1.7}, "O 2p": {"electrons_per_atom": 5.1, "centre_eV": -2.41, "lower_mark_eV": -5.3, "upper_mark_eV": -0.8}}, "shares_within_0.3_eV_of_the_valence_band_top_percent": {"O 2p": 79, "Bi 6s": 12, "Bi 6p": 6, "the rest": 2}, "shares_within_0.3_eV_of_the_conduction_band_bottom_percent": {"O 2p": 57, "Bi 6s": 28, "Bi 6p": 7, "the rest": 8}, "shares_of_the_highest_filled_state_percent": {"O 2p": 78, "Bi 6s": 13, "Bi 6p": 7, "the rest": 2}, "shares_of_the_lowest_empty_state_percent": {"O 2p": 56, "Bi 6s": 26, "Bi 6p": 9, "the rest": 9}}, "structure": {"cell": {"a": 5.355, "b": 11.277, "c": 8.261, "beta": 110.1}, "sites": [["Bi", "4e", 0.0388, 0.1382, 0.1122], ["Bi", "4e", 0.2299, 0.5864, 0.9639], ["Mg", "4e", 0.4158, 0.0936, 0.8558], ["O", "4e", -0.0151, 0.5795, 0.1239], ["O", "4e", 0.0473, 0.1652, 0.745], ["O", "4e", 0.253, -0.0108, 0.9885], ["O", "4e", 0.3524, 0.7414, 0.5371], ["O", "4e", 0.4906, 0.5181, 0.8388]], "relaxed_in": "r²SCAN", "starting_structure": "a calculated one from the Alexandria database"}, "ground_state": {"method": "r²SCAN", "program": "our DFT code", "energy_above_hull_meV_per_atom": 97, "magnetic_order": "none"}, "notes_on_the_results": {"notes": ["The remaining notes are on the crystal's structure and ground state.", "Another structure of this formula, one from the Materials Project in space group Pbca, lies 63 meV per atom below the crystal."]}, "run_times": {"this_property": ["Our DFT code, r²SCAN single point with density of states (32 atoms, 60 k-points, 385-point k-mesh for the density of states): 73 s on 16 vCPUs (AMD EPYC)."]}}